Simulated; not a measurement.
{"formula": "Hf3ZrO8", "space_group": "P-1", "property": "point defect", "of": {"defect": "Mn on Hf's site", "site": ["Hf", "2i", 0.2236, 0.2084, 0.9794]}, "method": {"name": "r²SCAN supercell at one k-point, searched from several starting structures in PBEsol, relaxed in VASP, given its energies by single points in our DFT code, corrected for its size, and set against HSE06's band edges", "program": "VASP 6.6.1 for the supercells' structures, with our DFT code for their energies, our DFT code for the band edges and the permittivity, and pydefect 0.10.1 for the correction", "known_error": "Twenty-nine levels of Ti to Cu, nearly all in tetrahedral semiconductors, were 0.2 eV from measured ones on average, but both in gaps of over 3.5 eV were 0.8 too high; formation energies were 0.5 eV off for Schottky and Frenkel pairs, nearly all in halides, and a like calculation of neutral oxygen vacancies was 0.8 eV off. All those tests but the oxygen vacancies' had VASP's energies for the supercells, and not our DFT code's. The cells weren't relaxed again in our DFT code, which would usually change the energies only slightly. A capture's relaxation and emission peak are more sensitive to that."}, "notes": ["Those differ slightly, which adds to the error of any difference between the runs, and can by itself fail a check.", "Where Mn has a partly filled d or f shell, its levels are less sure, since r²SCAN misplaces such a shell.", "The remaining notes are on the crystal's structure and ground state.", "The gap in r²SCAN is typically 20 to 30% too narrow, by our tests."], "caution": "Some of these results are doubtful; see the notes after them.", "values": {"host_band_gap_eV": 5.51, "stable_charges": [3, 1, 0, -1, -2], "further_charges_may_be_stable": true, "transition_levels": [{"charges": "+3/+1", "above_valence_band_eV": 0.07, "below_conduction_band_eV": 5.45}, {"charges": "+1/0", "above_valence_band_eV": 0.67, "below_conduction_band_eV": 4.84}, {"charges": "0/-1", "above_valence_band_eV": 2.44, "below_conduction_band_eV": 3.07}, {"charges": "-1/-2", "above_valence_band_eV": 3.1, "below_conduction_band_eV": 2.42}], "formation_energy_with_fermi_level_at_valence_band_top_eV": {"+3": 0.41, "+1": 0.54, "0": 1.21, "-1": 3.65, "-2": 6.75}, "formation_energy_with_fermi_level_in_mid_gap_eV": 0.89, "growth_for_these_energies": {"favours_the_defect": "most", "chemical_potentials_from_elements_at_0_K_eV": {"Mn": -3.83, "Hf": -9.21}, "in_equilibrium_with": ["solid ZrO₂ from the Materials Project", "solid MnO₂ from the Materials Project"]}, "unpaired_electrons": {"+3": 0, "+1": 2, "0": 3, "-1": 4, "-2": 5}, "capture_of_a_carrier": {"charge_before": 0, "captures": "electron", "zero_phonon_line_eV": 3.07, "relaxation_energy_eV": 1.19, "mean_phonon_energy_meV": 70, "huang_rhys_factor": 17.1, "classical_barrier_to_nonradiative_capture_eV": 0.73, "emission_peak_if_radiative_eV": 1.87, "emission_width_at_300_K_eV": 0.73}}, "structure": {"cell": {"a": 5.124, "b": 5.304, "c": 10.385, "alpha": 89.94, "beta": 89.92, "gamma": 80.54}, "sites": [["Hf", "2i", 0.2232, 0.2082, 0.4791], ["Hf", "2i", 0.2236, 0.2084, 0.9794], ["Hf", "2i", 0.2244, 0.7089, 0.7712], ["Zr", "2i", 0.224, 0.7088, 0.2711], ["O", "2i", 0.0497, 0.9791, 0.1281], ["O", "2i", 0.0504, 0.4769, 0.1206], ["O", "2i", 0.0526, 0.9777, 0.6284], ["O", "2i", 0.0536, 0.4797, 0.6207], ["O", "2i", 0.4289, 0.3458, 0.8335], ["O", "2i", 0.4303, 0.342, 0.3333], ["O", "2i", 0.4306, 0.844, 0.4175], ["O", "2i", 0.4314, 0.8451, 0.9164]], "relaxed_in": "r²SCAN", "starting_structure": "an ordered model of a disordered alloy, made by putting other elements into a structure from the Materials Project or the Crystallography Open Database and relaxing it with the learned potential PET-OMat"}, "ground_state": {"method": "r²SCAN", "program": "our DFT code", "energy_above_hull_meV_per_atom": 0, "magnetic_order": "none"}, "notes_on_the_results": {"notes": ["Charges from +3 to −3 were calculated, in a supercell of 96 atoms whose images lie 10.6 Å apart. There, at one mean-value k-point, away from Γ, VASP relaxed 40 defect structures with PBEsol, and then, with r²SCAN, the best at each charge that the defect held. A relaxation stops, often at its first step in the second functional, once it is predicted to gain under 4 meV more in the first or 8 meV in the second, and that gain is counted. One that runs out of steps may have up to 50 meV left. The size correction (after Kumagai and Oba) uses a static permittivity of 15 to 21 by axis. Of three sites it is on the one that is lowest at a charge of +3, by 0.04 and 0.18 eV in PBEsol. Its other charges were started only there, and on another site its levels may differ.", "Aligned by the mean electrostatic potential, HSE06's valence-band top lies 0.69 eV below r²SCAN's, and its conduction-band bottom 0.42 eV above r²SCAN's, whose gap is 4.40 eV with the supercell's settings. These values leave out spin–orbit coupling, which hardly changes the ground state's gap. Unless it is said below, a deep level stays put while those edges move, so its depth changes by that edge's shift.", "The formation energies and levels are from single points in our DFT code with r²SCAN, at the same k-point, on the structures that VASP relaxed: the perfect cell's and the defect's at charges of +3, +1, 0, −1 and −2. The elements' energies are our DFT code's too, as the chemical potentials are. The structures, the spins, the orbitals that decide which states count and the relaxation that follows a capture are VASP's. So are r²SCAN's own gap and band edges above, and the energy by which the perfect crystal traps a carrier, which therefore compares only roughly with the energies here. Any other structure's energy is VASP's, plus the two codes' difference at the nearest of those charges.", "The level (+3/+1) is where those two charges cross, but the charge +2 may be stable between them, since its electron might trap itself in so polar a crystal, and no distortion that would trap it was calculated. The charge of +1 may not be stable at all, since the state at a charge of +2 may lie lower.", "At a charge of +3, it has 6 O at 1.68 to 2.23 Å, where Hf had 7 O at 2.04 to 2.25 Å (of which 1 O is now 2.96 Å away), and lies 0.3 Å off the site, and one O atom has moved 0.7 Å towards the defect's site. At a charge of +1, with two unpaired electrons and 73% of the atoms' spin on one Mn, it has 6 O at 1.84 to 2.10 Å, where Hf had 7 O at 2.04 to 2.25 Å (of which 1 O is now 2.90 Å away), and lies 0.3 Å off the site. At a charge of 0, with three unpaired electrons and 94% of the atoms' spin on one Mn, it has 6 O at 1.84 to 2.14 Å, where Hf had 7 O at 2.04 to 2.25 Å (of which 1 O is now 2.85 Å away), and lies 0.3 Å off the site. At a charge of −1, with four unpaired electrons and 95% of the atoms' spin on one Mn, it has 6 O at 1.87 to 2.25 Å, where Hf had 7 O at 2.04 to 2.25 Å (of which 1 O is now 2.76 Å away), and lies 0.3 Å off the site. At a charge of −2, with five unpaired electrons and 95% of the atoms' spin on one Mn, it has 7 O at 2.08 to 2.46 Å, where Hf had 7 O at 2.04 to 2.25 Å.", "At a charge of 0 the defect can capture an electron from the conduction-band bottom, which frees 3.07 eV. The atoms then move, and give 1.19 eV to phonons, so the emission peaks at 1.87 eV. Of that relaxation, 0.30 eV is the correction for the cell's size, mostly for the ions' polarisation beyond it. The motion and its forces are only those within the cell. By the forces that set off that motion, the phonons' mean energy is 70 meV, and so the Huang–Rhys factor is 17. That makes the band 0.68 eV wide at half its height in the cold, and 0.73 eV at 300 K. The two states' parabolas cross 0.73 eV up, which is the classical barrier to capture without light. Any error in HSE06's gap passes into these energies. Stiff modes rule the phonons' mean energy, so the Huang–Rhys factor is a lower bound. This isn't the light of a transition within Mn's own d or f shells, which wasn't calculated. The electron is taken from its band's edge, though by this method it first traps itself in this crystal, by 0.29 eV, which would lower the zero-phonon line by as much. In our tests in GaN, this method's emission peaks were 0.15 to 0.9 eV too low.", "These further numbers aren't settled. A state at a charge of +2 isn't counted, since some of the charge is in a band. If it is counted, then by r²SCAN's own states, at +3, +2, +1, 0, −1, −2 and −3, the metastable (+3/+2) lies 0.11 eV above the valence-band top. A carrier in a wide orbital is counted from its band edge there, and moves with it from r²SCAN to HSE06. The energy of so spread a hole depends on the cell. At its one k-point, the perfect crystal's highest filled level lies 0.07 eV below the valence-band top.", "O₂ is taken as no richer than at 1000 K and 1 bar, and all else is at 0 K. With the Fermi level less than 2.14 eV below the conduction-band bottom its energy is below zero, so it would form until it had pushed the Fermi level back.", "The level (+3/+1) lies inside r²SCAN's own valence band, and would leave the gap if it moved with that edge to HSE06's. The level (+1/0) lies inside r²SCAN's own valence band, and would leave the gap if it moved with that edge to HSE06's. The level (+3/+1) lies so near the valence-band top that the charge +3 may not be stable. By this method, the last hole at a charge of +3 is bound hardly more deeply, if at all, than one that traps itself in the perfect crystal, which gains 0.39 eV with its self-interaction avoided. So it may belong or pass to the host, and that charge may not be stable. Only the nearest neighbours are listed, so longer bonds may be left out. HSE06 often makes so wide a gap too narrow, by a few tenths of an eV or, in the widest, by over 2 eV, so levels may lie further from one edge or both than is given, and one just inside the true gap may be missed. The edges' error also passes into the formation energies of charged states, and of those with a shallow or localised carrier."]}, "run_times": {"this_property": ["Our DFT code, r²SCAN single point (24 atoms, 40 k-points): 18 s on 4 vCPUs (AMD EPYC).", "Our DFT code, HSE06 single point with band energies (24 atoms, 18 k-points, bands at 2 k-points): 1.8 min on 16 vCPUs (AMD EPYC).", "Our DFT code, r²SCAN single point with band energies (24 atoms, 72 k-points, bands at 4 k-points): 12 s on 16 vCPUs (AMD EPYC).", "Our DFT code, r²SCAN DFPT Γ-point phonons, permittivity and Born charges with their ground state (24 atoms, 40 k-points, further k-points of its own for the field's response): 94 s on 16 vCPUs (AMD EPYC).", "pydefect, finite-size charge corrections, 45 runs: 2 to 5 s each on 4 vCPUs, summing to 1.8 min.", "Our DFT code, r²SCAN single point, 6 runs (96 atoms, 1 k-point): from 34 s to 4.7 min (spin-polarised, charged cell) on 4 vCPUs (Intel Xeon), summing to 20 min.", "Its runs, timed or not, include those on the perfect crystal, and any on an element, but not those behind its hull of competing phases."]}}